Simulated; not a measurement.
{"formula": "KSr3Br7", "space_group": "C2/m", "property": "band gap", "method": {"name": "HSE06, without phonons or spin–orbit coupling, but for the values that name the coupling", "program": "dft"}, "structure": {"cell": {"a": 9.612, "b": 11.215, "c": 7.505, "beta": 110.08}, "sites": [["K", "2a", 0, 0, 0], ["Sr", "2b", 0, 0.5, 0], ["Sr", "4h", 0, 0.2708, 0.5], ["Br", "2c", 0, 0, 0.5], ["Br", "4i", 0.3439, 0, 0.2806], ["Br", "8j", 0.1723, 0.2899, 0.2247]], "relaxed_in": "r²SCAN+rVV10", "starting_structure": "a calculated one from the Alexandria database"}, "values": {"band_gap_eV": 5.06, "gap_type": "direct", "valence_top_at": "Γ", "conduction_bottom_at": "Γ", "least_direct_gap_eV": 5.06, "band_gap_with_spin_orbit_eV": 5.02}, "ground_state": {"method": "r²SCAN+rVV10", "program": "dft", "energy_above_hull_meV_per_atom": 64, "band_gap_eV": 4.44, "magnetic_order": "none"}, "notes_on_the_results": {"notes": ["The gap with spin–orbit coupling is HSE06's, less the 0.04 eV that the coupling takes from the gap in r²SCAN on this structure."], "on_the_method": {"known_error": "In our tests on ten ionic halides to which it gave 4 to 6 eV, HSE06 was 1.1 to 2.6 eV narrower than the measured band gap."}}, "run_times": {"this_property": ["HSE06 single point with band energies (11 atoms, 12 k-points, bands at 3 k-points): 11 s on 16 vCPUs (Intel Xeon).", "r²SCAN single point, 2 runs (11 atoms): 13 s (3×3×3 k-mesh) and 25 s (96 k-points) on 4 vCPUs (Intel Xeon).", "r²SCAN single point with band energies (11 atoms, 3×3×3 k-mesh, bands at 72 k-points): 17 s on 16 vCPUs (Intel Xeon).", "r²SCAN single point with band energies (11 atoms, 3×3×3 k-mesh, bands at 5 k-points): 13 s on 4 vCPUs (Intel Xeon).", "r²SCAN+SOC single point with band energies (11 atoms, 3×3×3 k-mesh, with a search for the band edges over many further k-points): 7 s on 16 vCPUs (AMD EPYC).", "Together these used 13 vCPU-minutes.", "Of these, the runs added for a study of the band edges with spin–orbit coupling (methods run: r²SCAN, r²SCAN+SOC) used 9.8 vCPU-minutes.", "A calculation may also rest on runs that weren't added for it."]}}